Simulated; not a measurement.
{"series": "W(110) | 4 atomic planes of Ta(110) | another conductor", "what_changes": "that conductor, and with it the match of the lattices", "about": "These values are gathered from the members' own records, and the series may have further members that aren't given here. A pair of members is compared in the methods that have both. The methods disagree on it if two put it in opposite orders, each by more than any stated margin, and it's otherwise too close to tell if one is within that margin. Signs are counted likewise. A percentage is null where the mean size is within the margin. Agreement between methods doesn't show that they're right.", "quantities": [{"quantity": "the specific resistance at 300 K, in fΩ m²", "methods_and_checks": ["Landauer transmission at zero bias between perfect leads, by plane-wave DFT, with every method on one structure. The value is 1/G − (1/G₁ + 1/G₂)/2, where G₁ and G₂ are the ballistic conductances of the two leads alone. This method missed its lab check. On sharp joins of 27 pairs of elemental metals, the main method differed from the resistances measured in cold, mostly sputtered multilayers by a factor of 1.8 on average, with 16 too high, and several off by over threefold. A magnet counted by a quarter of the sum of its two spins' resistances. Without the 4 pairs that mix most in those samples the mean factor was 1.6. Where two pairs' measurements differ by over 75%, it ordered them rightly 83% of the time. Through a layer of h-BN it was many orders of magnitude under the one measurement, whose transferred sheet may not have been in clean contact. We found no usable measurement for a conducting liner, a residue or a compound's join."], "members": [{"member": "Cu(111)", "note": "7:7:9 cells of W:Ta:Cu, with their closest rows 0° and 6° apart and strains of up to 3.8%. Other forms, in r²SCAN: 3.76 (0.02 J/m² higher).", "r²SCAN": 3.6, "PBEsol": 3.3, "LAK": 4.61, "PBEsol+SOC": 3.78}, {"member": "Mo(110)", "note": "4:4:4 cells of Mo:Ta:W, with their closest rows 0° apart and strains of up to 2.7%.", "r²SCAN": 1.38, "PBEsol": 1.25, "LAK": 1.75, "PBEsol+SOC": 1.45}, {"member": "NiSi(010)", "note": "3:11:12 cells of NiSi:Ta:W, with their closest rows 7° and 29° apart and strains of up to 0.9%. Other forms, in r²SCAN: 3.26 (0.01 J/m² higher).", "r²SCAN": 3.39, "PBEsol": 3.16, "LAK": 3.66, "PBEsol+SOC": 3.37}, {"member": "Ru(0001)", "note": "5:5:6 cells of W:Ta:Ru, with their closest rows 0° and 19° apart and strains of up to 2.7%.", "r²SCAN": 2.17, "PBEsol": 2.02, "LAK": 2.41, "PBEsol+SOC": 2.25}, {"member": "W(110)", "note": "4:4:4 cells of W:Ta:W, with their closest rows 0° apart and strains of up to 2.7%.", "r²SCAN": 1.24, "PBEsol": 1.13, "LAK": 1.47, "PBEsol+SOC": 1.47}], "agreement": {"margin": 0.02, "all methods": {"on_each_member's_sign": {"agree": 5, "disagree": 0}, "on_each_pair's_order": {"agree": 9, "disagree": 0, "too_close_to_tell": 1}}, "PBEsol against r²SCAN": {"on_each_member's_sign": {"agree": 5, "disagree": 0}, "on_each_pair's_order": {"agree": 10, "disagree": 0}, "mean_difference": -0.184, "mean_absolute_difference_as_percent_of_the_mean_size": 7.8, "mean_absolute_difference_in_changes_between_members_as_percent_of_their_mean_size": 7.1}, "LAK against r²SCAN": {"on_each_member's_sign": {"agree": 5, "disagree": 0}, "on_each_pair's_order": {"agree": 10, "disagree": 0}, "mean_difference": 0.424, "mean_absolute_difference_as_percent_of_the_mean_size": 18.0, "mean_absolute_difference_in_changes_between_members_as_percent_of_their_mean_size": 25.1}, "PBEsol+SOC against r²SCAN": {"on_each_member's_sign": {"agree": 5, "disagree": 0}, "on_each_pair's_order": {"agree": 9, "disagree": 0, "too_close_to_tell": 1}, "mean_difference": 0.108, "mean_absolute_difference_as_percent_of_the_mean_size": 4.9, "mean_absolute_difference_in_changes_between_members_as_percent_of_their_mean_size": 9.1}}}, {"quantity": "the work of adhesion (the least, where several interfaces were parted), in J/m²", "methods_and_checks": ["Plane-wave DFT, at 0 K, with the other methods as single points. Works of adhesion missed our lab check, on 12 similar pairs, nearly all with Cu. Clean cells at 0 K differed from the measurements, most of which were made hot, by 99% of their size on average (10 too high)."], "members": [{"member": "Cu(111)", "note": "7:7:9 cells of W:Ta:Cu, with their closest rows 0° and 6° apart and strains of up to 3.8%.", "r²SCAN": 3.63, "PBEsol": 3.75, "RPBE": 2.9}, {"member": "Mo(110)", "note": "4:4:4 cells of Mo:Ta:W, with their closest rows 0° apart and strains of up to 2.7%.", "r²SCAN": 6.0, "PBEsol": 6.12, "RPBE": 5.24}, {"member": "NiSi(010)", "note": "3:11:12 cells of NiSi:Ta:W, with their closest rows 7° and 29° apart and strains of up to 0.9%.", "r²SCAN": 4.19, "PBEsol": 4.31, "RPBE": 3.52}, {"member": "Ru(0001)", "note": "5:5:6 cells of W:Ta:Ru, with their closest rows 0° and 19° apart and strains of up to 2.7%.", "r²SCAN": 5.16, "PBEsol": 5.29, "RPBE": 4.39}, {"member": "W(110)", "note": "4:4:4 cells of W:Ta:W, with their closest rows 0° apart and strains of up to 2.7%.", "r²SCAN": 6.47, "PBEsol": 6.54, "RPBE": 5.67}], "agreement": {"margin": 0.05, "all methods": {"on_each_member's_sign": {"agree": 5, "disagree": 0}, "on_each_pair's_order": {"agree": 10, "disagree": 0}}, "PBEsol against r²SCAN": {"on_each_member's_sign": {"agree": 5, "disagree": 0}, "on_each_pair's_order": {"agree": 10, "disagree": 0}, "mean_difference": 0.112, "mean_absolute_difference_as_percent_of_the_mean_size": 2.2, "mean_absolute_difference_in_changes_between_members_as_percent_of_their_mean_size": 1.6}, "RPBE against r²SCAN": {"on_each_member's_sign": {"agree": 5, "disagree": 0}, "on_each_pair's_order": {"agree": 10, "disagree": 0}, "mean_difference": -0.746, "mean_absolute_difference_as_percent_of_the_mean_size": 14.7, "mean_absolute_difference_in_changes_between_members_as_percent_of_their_mean_size": 4.0}}}]}